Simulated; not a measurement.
{"formula": "Ag2CdSiS4", "space_group": "Pmn2_1", "property": "barrier to an ion's migration", "of": {"ion": "Ag", "charge": 1, "mechanism": "vacancy", "path": "the easiest"}, "method": {"name": "HSE06 in a supercell, on paths from nudged elastic bands in the learned potential PET-MAD", "program": "The DFT code, with UPET 0.3.1 and ASE 3.30 for the paths", "known_error": "In our tests on 21 barriers of charged defects in insulators, nearly all of them vacancies, HSE06 missed the measured one by 0.16 eV on average and was too low in 17, where r²SCAN missed by 0.13 eV."}, "notes": ["The barrier is the least energy, above the lowest form of one isolated vacancy, at which the hops that were found join into an endless path. The energy to make the vacancy, its binding to other defects, and zero-point motion are left out.", "The supercell has 64 atoms and repeats every 12.3 Å, with the crystal's lattice held. The vacancy is made by removing Ag⁺, against a uniform background charge, so no polaron goes with it. The lattice is r²SCAN's, and HSE06's own could give another barrier. The potential has no notion of charge, so its own energies may be those of another charge.", "The potential's own values and the size corrections come from structures that the learned potential PET-MAD relaxed and DFT didn't. The potential was trained on r²SCAN, and has no notion of charge.", "Each energy has its own size correction, for the strain between the defect and its periodic copies, which the potential finds in a cell of 256 atoms.", "HSE06 samples the supercell's whole zone with one special k-point.", "Fixed settings of the search for hops, unless a run says otherwise: BFGS relaxes the defect's forms to 0.015 eV/Å or for 150 steps, whichever comes first. A band starts with 5 to 9 images between its ends, and has springs of 1 eV/Å² and the improved tangent. FIRE moves it to 0.3 eV/Å or for 25 steps, and then, with its top image climbing and looser limits for the others, to 0.04 eV/Å or for 80 steps. A band that passes a resting place is split there. A top image that hasn't settled is then moved on its own, by BFGS. A hop is given up if its ends relax to other places, if over 0.12 eV/Å is left on its top image, or if an atom jumps over 2.2 Å between images. In a larger cell BFGS relaxes each form and saddle to 0.01 eV/Å or for 110 steps, with a saddle kept from moving along its band. Any band still running 120 minutes into the search is stopped, and so is any relaxation at 180 minutes.", "Fixed settings of DFT's correction of a hop: it takes up to 10 quasi-Newton steps, which start from the potential's force constants and move no atom over 0.2 Å. They end once the next is predicted to change the energy by under 0.02 eV, or 0.06 after the last that is allowed, and that change is added. A saddle whose first forces reach 0.15 eV/Å (rms) is also tested by a step off it, if any step is left. HSE06 takes its own such steps after the semilocal functional's, from that one's geometry and force constants wherever it has settled the cell.", "The remaining notes are on the crystal's structure and ground state.", "r²SCAN puts Cu's and Ag's filled d levels too high, so such a compound's gap is typically 0.6 to 1.1 eV too narrow, and can close."], "values": {"barrier_eV": 0.51, "path_crosses_the_crystal": "along a", "hops_calculated_in_DFT": [{"between": "two Ag sites", "length_Å": 3.98, "direction": "along a", "saddle_above_the_lowest_form_eV": 0.49}, {"between": "two Ag sites", "length_Å": 3.67, "direction": "along a", "saddle_above_the_lowest_form_eV": 0.51}, {"between": "two Ag sites", "length_Å": 4.11, "saddle_above_the_lowest_form_eV": 0.56}], "neighbours_of_the_moving_ion": {"at_the_limiting_saddle": "3 S at 2.45 to 2.70 Å and 1 Si at 3.08 Å", "nearest_other_atom_there": "S at 3.11 Å", "nearest_S_there_had_they_not_moved": "2.35 to 2.75 Å", "nearest_S_when_it_is_on_its_lattice_site": "4 at 2.52 to 2.58 Å"}, "size_correction_in_the_barrier_eV": -0.02, "by_the_learned_potential_alone": {"barrier_eV": 0.51, "energies_along_the_limiting_hop_without_size_correction_eV": [0.01, 0.1, 0.29, 0.47, 0.53, 0.47, 0.29, 0.1, 0.01], "limiting_hop_bows_by_Å": 0.6}}, "structure": {"cell": {"a": 7.649, "b": 7.043, "c": 6.607}, "sites": [["Ag", "4b", 0.2397, 0.1732, 0], ["Cd", "2a", 0, 0.3631, 0.4813], ["Si", "2a", 0, 0.6766, 0.9833], ["S", "2a", 0, 0.3945, 0.8677], ["S", "2a", 0, 0.6814, 0.3056], ["S", "4b", 0.2263, 0.828, 0.8799]], "relaxed_in": "r²SCAN", "starting_structure": "a calculated one from the Materials Cloud three-dimensional crystals database, as copied in the data set Massive Atomic Diversity"}, "ground_state": {"method": "r²SCAN", "program": "dft", "energy_above_hull_meV_per_atom": 0, "magnetic_order": "none"}, "notes_on_the_results": {"notes": ["For comparison, r²SCAN by the DFT code puts the limiting saddle 0.49 eV above the same form of the vacancy, with the same correction for the cell's size, where HSE06 has 0.51. The semilocal functional's forces were already small for the vacancy and the saddle, which it left as the potential had relaxed them.", "On the vacancy as the potential had relaxed it, HSE06 found forces of 0.10 eV/Å (rms), and took 1 step, which moved atoms by up to 0.06 Å. On the saddle as the potential had relaxed it, HSE06 found forces of 0.10 eV/Å (rms), and took 1 step, which moved atoms by up to 0.08 Å.", "HSE06's barrier was sought only for the easiest path. In the semilocal functional, the easiest path takes 0.49 eV, and joining hops into one network in all three directions takes 1.21 eV, by a calculation that rests partly on structures which only the potential relaxed.", "In the supercell the potential has 0.53 eV for the saddle that limits its own easiest path, and on the same structures, with no atom moved, a second potential, PET-OMat, has 0.56 eV.", "The search follows a limited number of forms and hops, and can miss a lower path. Of 6 candidate hops, all were followed to a saddle."]}, "run_times": {"this_property": ["HSE06 single point, 9 runs: from 24 s (16 atoms, 3×3×3 k-mesh) to 62 s (63 atoms, 1 k-point, charged cell) on 16 vCPUs (AMD EPYC), summing to 7.9 min.", "r²SCAN single point, 6 runs: from 16 s (16 atoms, 3×3×3 k-mesh) to 32 s (63 atoms, 1 k-point, charged cell) on 4 vCPUs (AMD EPYC), summing to 2.9 min.", "The learned potential PET-MAD, relaxations and nudged elastic bands for a vacancy's hops (63 atoms, at least 6 paths, minima and saddles relaxed again with 255 atoms): 3.1 min on 16 vCPUs (AMD EPYC).", "The learned potential PET-MAD, finite-difference Hessian to precondition DFT's steps, 4 runs (63 atoms): 32 to 36 s each on 4 vCPUs (Intel Xeon), summing to 2.3 min.", "Together these used 3.3 vCPU-hours."]}}